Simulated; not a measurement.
{"property": "hyperfine couplings of a paramagnetic defect, as ESR and ENDOR would see them", "host": "silicon", "formula": "Si", "defect": "In on a site of Si next to an interstitial Cr", "symbol": "In_Si–Cr_i", "charge": 0, "spin_S": "5/2", "method": "Every coupling is calculated by DFT, and not measured, in the plane-wave PAW program VASP 6.6.1 (a patched build), with the tensors as in Szász, Hornos, Marsman and Gali (Phys. Rev. B 88, 075202). Each is under its method's name: the screened hybrid HSE06; DD-PBE0, an unscreened hybrid with a share of 1/ε∞ = 0.089 of exact exchange (with ε∞ from HSE06 in our DFT code); the meta-GGA r²SCAN; or the GGA PBEsol. With less exact exchange a trapped carrier tends to spread further. The cell has 216 sites, on r²SCAN's lattice from our DFT code, with the Γ point alone, a cutoff of 400 eV and the PAW files Cr_pv, In and Si_GW. The starting structure and the spin came from an earlier search over sites, shapes and spins, in r²SCAN and HSE06 in our DFT code. HSE06 relaxed it at that spin, aiming at forces under 0.05 eV/Å. Each method was then made self-consistent at that one structure and spin, from HSE06's orbitals. To show the one k-point's error, which is probably smaller in the hybrids, PBEsol was also run on a 2×2×2 Monkhorst–Pack mesh. The contact term includes VASP's perturbative term for the core's polarisation at Cr, which VASP finds with a GGA's potential in every method. It leaves out the frozen core's polarisation at In and Si. No quadrupole coupling is given for In, as the field gradient there depends too much on the PAW file or on spin–orbit coupling. No zero-field splitting is given, since this method can't give one for spins on heavier atoms or on separate anions. The calculation is scalar-relativistic, with no spin–orbit coupling, and so has no g shift and no orbital term. It has no vibrations either. Nuclear spins, moments and abundances are from EasySpin's table, after Stone (IAEA INDC(NDS)-0658 and 0650).", "lab_check": "For transition-metal guests' own nuclei, the method missed its check against 28 measured couplings: HSE06's median error in a coupling's size was 39%, with 8 within 30%. DD-PBE0's was 39%, r²SCAN's 51% and PBEsol's 48%. Even the 16 d³ and d⁵ ions of V to Fe, which have little orbital moment, were all too small in size in HSE06, by 30 to 57%. The 5 d⁷ and d⁸ ions of Co, Ni and Cu, whose orbital term is left out, were all too large, by 15 to 216%. For nuclei other than transition-metal guests' own, the method passed its check against 73 measured couplings of 45 centres: HSE06's median error in a coupling's size was 7%, with 65 within 30%. DD-PBE0's was 7%, r²SCAN's 10% and PBEsol's 19%. HSE06's median error in 16 measured quadrupole couplings' sizes was 8%, and 58 of 71 centres had the point group of their source's model. Signs weren't checked, and many of the measured values were read from abstracts or from others' tables. Another 8 measured centres have no finished calculation.", "known_error": "In tests in HSE06 on a few centres, the largest coupling of the atom with the most spin changed by up to 7% in a cell twice as large (5 centres, in SiC, AlN, Si₃N₄ and HfO₂), by up to 3% with a higher cutoff and finer grids (9 centres), and by under 1% when relaxed further (10). In the first two of those tests, weaker couplings changed by up to 11% and 6%. All of those were at the Γ point. For five more centres in smaller cells of InGaZnO₄, In₂O₃ and ZnO, three of them at a mean-value point, the higher cutoff and finer grids changed none by over 4%. In narrower gaps the spin reaches further, and the errors are larger: for Se⁺ in Si, in PBEsol, 512 sites on a mesh changed the nearest Si's coupling by about 20%, and a weaker one by over a factor of two. Each PAW file was tested on a few small radicals or free ions, against all-electron X2C in PySCF in the same functional, with the coupling's operator by our own code. Each isotope below has VASP's error in a for the worst test with s-like spin, and for the worst with pure p or d spin, whose a comes from polarisation alone, where there was such a test. Those errors are percentages of the all-electron HSE06 value, and a positive one lies on the side away from zero. With p or d spin, much of r²SCAN's and PBEsol's difference from HSE06 in a is this error in the core's treatment, so b and the atoms' spins compare the functionals more fairly. The field gradients weren't tested in that way. Quadrupole couplings of B, Zn, Ga, Ge and In may be somewhat off. Searching 61 defects again, with three times the random moves, found a lower state at 7 of their 183 stable charges (4%).", "definitions": "Couplings are for H = S·A·I, with the state's whole spin S, and include the sign of the isotope's magnetic moment. The isotropic part a is the contact term. The axial part b is half of the dipolar principal value of largest size, so an axial tensor has a + 2b along its axis and a − b across it. At g = 2, 28.0 MHz splits a line by 1 mT. Vzz is the electric field gradient's principal value of largest size, and η is |Vxx − Vyy|/|Vzz|. In the methods other than HSE06, b and Vzz are from the principal values whose axes lie nearest to HSE06's. An atom's spin is the net spin, in electrons, of all the space that is nearer to it than to any other atom, so a vacancy's is shared among its neighbours. The parts by angular momentum are those within its PAW sphere, which misses much of a diffuse orbital and can take in some of a neighbour's. Places are in Å from the defect's middle. They and the axes are in the Cartesian frame of the primitive cell below. A small v is a vacancy.", "notes": ["Spin lies in the d shell of Cr. Except in high-spin d⁵ and octahedral d³, the missing orbital term can change its couplings by up to a factor of three, or even their sign."], "structure_in_HSE06": {"in_words": "One Cr lies between the sites, with 9 Si at 2.50 to 2.81 Å and 1 In at 2.64 Å. One In lies on a 4-fold site of Si, with 4 Si at 2.45 to 2.60 Å and 1 Cr at 2.64 Å. Those two atoms are 2.64 Å apart.", "atoms_as_element_x_y_z_spin": ["Cr -0.76 0.76 -0.76 4.02", "In 0.76 -0.76 0.76 0.05", "Si 2.18 -2.18 2.18 -0.01", "Si -2.20 2.20 0.68 0.09", "Si -2.21 -0.68 -2.20 0.09", "Si 0.68 2.21 -2.21 0.09", "Si -0.84 0.84 2.05 0.05", "Si -0.84 -2.05 -0.84 0.05", "Si 2.05 0.84 -0.84 0.05", "Si -0.75 0.75 -3.50 0.06", "Si -0.75 3.50 -0.75 0.06", "Si -3.50 0.75 -0.75 0.06"]}, "spin_on_all_atoms_by_element": {"HSE06": {"Cr": 4.02, "In": 0.05, "Si": 0.93}, "DD-PBE0": {"Cr": 3.73, "In": 0.06, "Si": 1.21}, "r²SCAN": {"Cr": 3.78, "In": 0.06, "Si": 1.17}, "PBEsol": {"Cr": 3.29, "In": 0.07, "Si": 1.64}, "PBEsol on the mesh": {"Cr": 3.46, "In": 0.07, "Si": 1.47}}, "isotopes": {"¹¹⁵In": {"I": "9/2", "γ/2π_MHz/T": 9.386, "Q_barn": 0.77, "natural_abundance_percent": 95.71, "tests_on_radicals": {"with s-like spin": {"all_electron_a_in_HSE06_MHz": 3007, "VASP's_error_percent": {"HSE06": -1, "r²SCAN": 1, "PBEsol": 4}}, "with pure p spin": {"all_electron_a_in_HSE06_MHz": -489, "VASP's_error_percent": {"HSE06": 8, "r²SCAN": 53, "PBEsol": 2}}, "VASP's_error_in_b_in_HSE06_percent": 2}}, "⁵³Cr": {"I": "3/2", "γ/2π_MHz/T": -2.411, "Q_barn": -0.15, "natural_abundance_percent": 9.501, "tests_on_radicals": {"with pure d spin": {"all_electron_a_in_HSE06_MHz": 62.9, "VASP's_error_percent": {"HSE06": 1, "r²SCAN": 27, "PBEsol": 7}}}}, "²⁹Si": {"I": "1/2", "γ/2π_MHz/T": -8.465, "natural_abundance_percent": 4.6832, "tests_on_radicals": {"with s-like spin": {"all_electron_a_in_HSE06_MHz": -416, "VASP's_error_percent": {"HSE06": 1, "r²SCAN": -5, "PBEsol": 2}}, "with pure p spin": {"all_electron_a_in_HSE06_MHz": -145, "VASP's_error_percent": {"HSE06": 3, "r²SCAN": -15, "PBEsol": 8}}, "VASP's_error_in_b_in_HSE06_percent": -1}}}, "about_the_shells": "No symmetry was imposed on the runs. The approximate point group has those of the crystal's operations that keep the nearby atoms within 0.07 Å (0.2 Å in a flexible network, if its bonds match), and the main spins and their couplings within 15%, in HSE06 or on a mesh if one was run. Spins and tensors are averaged over it, since the supercell and its k-point often have less symmetry than the defect. Where they split like nuclei by more than that, the group found is too low. A shell is the nuclei of one element that lie about as far from the defect's middle and whose principal values match within about 5% of the largest, by symmetry or by chance. Its values are their mean, and its place, neighbours and axis are those of one of them. Only the defect's own atoms, those with the most spin and the most strongly coupled are given, and none that lies nearly as close to the defect's image in the next cell. The values are for one frozen structure, whose spin can be gathered on fewer atoms than ESR finds. A real centre that hops or tunnels between like distortions shows their average, and one on another of the host's sites may differ.", "approximate_point_group": "C3v", "shells": [{"nucleus": "¹¹⁵In", "count": 1, "role": "the defect's own", "caution": "Some of these results are doubtful; see the notes after them.", "place_Å": "0.76 -0.76 0.76", "from_the_nearest_atom_with_the_most_spin_Å": 2.64, "neighbours": "4 Si at 2.45 to 2.60 Å and 1 Cr at 2.64 Å", "spin_on_each_atom": {"HSE06": 0.051, "DD-PBE0": 0.063, "r²SCAN": 0.057, "PBEsol": 0.075, "PBEsol on the mesh": 0.07}, "spin_in_its_sphere_in_HSE06": {"s": -0.003, "p": 0.032, "d": 0.011}, "isotropic_a_MHz": {"HSE06": -21.4, "DD-PBE0": -16.4, "r²SCAN": -16.1, "PBEsol": -5.77, "PBEsol on the mesh": -14.1}, "axial_b_MHz": {"HSE06": -2.44, "DD-PBE0": -3.37, "r²SCAN": -3.45, "PBEsol": -4.06, "PBEsol on the mesh": -3.79}, "principal_values_in_HSE06_MHz": [-26.3, -19.0, -19.0], "axis_of_b_in_HSE06": "0.58 -0.58 0.58", "notes_on_the_results": {"caution": ["Between the one k-point and the mesh, PBEsol differs by over a third in this shell's largest hyperfine coupling, so every method is rough there."]}}, {"nucleus": "⁵³Cr", "count": 1, "role": "the defect's own and the one with the most spin in HSE06", "place_Å": "-0.76 0.76 -0.76", "neighbours": "9 Si at 2.50 to 2.81 Å and 1 In at 2.64 Å", "spin_on_each_atom": {"HSE06": 4.016, "DD-PBE0": 3.726, "r²SCAN": 3.777, "PBEsol": 3.29, "PBEsol on the mesh": 3.464}, "spin_in_its_sphere_in_HSE06": {"s": 0.034, "p": 0.038, "d": 3.748}, "isotropic_a_MHz": {"HSE06": 17.5, "DD-PBE0": 14.8, "r²SCAN": 7.32, "PBEsol": 13.0, "PBEsol on the mesh": 13.5}, "core's_part_of_a_in_HSE06_MHz": 42.9, "axial_b_MHz": {"HSE06": -0.26, "DD-PBE0": -0.15, "r²SCAN": -0.17, "PBEsol": 0.06, "PBEsol on the mesh": -0.1}, "principal_values_in_HSE06_MHz": [17.8, 17.8, 17.0], "axis_of_b_in_HSE06": "0.58 -0.58 0.58", "quadrupole_coupling_eQVzz/h_MHz": {"PBEsol": 1.39, "PBEsol on the mesh": 2.12}, "η_in_HSE06": 0.0}, {"nucleus": "²⁹Si", "count": 3, "place_Å": "-2.21 -0.68 -2.20", "from_the_nearest_atom_with_the_most_spin_Å": 2.5, "neighbours": "4 Si at 2.32 to 2.42 Å and 1 Cr at 2.50 Å", "spin_on_each_atom": {"HSE06": 0.087, "DD-PBE0": 0.105, "r²SCAN": 0.102, "PBEsol": 0.124, "PBEsol on the mesh": 0.117}, "spin_in_its_sphere_in_HSE06": {"s": -0.005, "p": 0.014, "d": 0.01}, "isotropic_a_MHz": {"HSE06": 8.82, "DD-PBE0": 7.51, "r²SCAN": 7.81, "PBEsol": 5.05, "PBEsol on the mesh": 5.41}, "axial_b_MHz": {"HSE06": 0.61, "DD-PBE0": 0.84, "r²SCAN": 0.82, "PBEsol": 1.04, "PBEsol on the mesh": 0.88}, "principal_values_in_HSE06_MHz": [10.0, 8.81, 7.59]}, {"nucleus": "²⁹Si", "count": 3, "place_Å": "2.02 3.54 -3.54", "from_the_nearest_atom_with_the_most_spin_Å": 4.82, "neighbours": "4 Si at 2.32 to 2.36 Å", "spin_on_each_atom": {"HSE06": 0.013, "DD-PBE0": 0.02, "r²SCAN": 0.016, "PBEsol": 0.029, "PBEsol on the mesh": 0.028}, "spin_in_its_sphere_in_HSE06": {"s": 0.003, "p": 0.001, "d": 0.002}, "isotropic_a_MHz": {"HSE06": -5.71, "DD-PBE0": -6.47, "r²SCAN": -6.68, "PBEsol": -6.95, "PBEsol on the mesh": -6.97}, "axial_b_MHz": {"HSE06": -0.32, "DD-PBE0": -0.45, "r²SCAN": -0.39, "PBEsol": -0.6, "PBEsol on the mesh": -0.53}, "principal_values_in_HSE06_MHz": [-6.35, -5.39, -5.38], "axis_of_b_in_HSE06": "0.57 0.58 -0.58"}, {"nucleus": "²⁹Si", "count": 3, "place_Å": "-3.50 0.75 -0.75", "from_the_nearest_atom_with_the_most_spin_Å": 2.74, "neighbours": "4 Si at 2.35 to 2.42 Å and 1 Cr at 2.74 Å", "spin_on_each_atom": {"HSE06": 0.055, "DD-PBE0": 0.066, "r²SCAN": 0.063, "PBEsol": 0.074, "PBEsol on the mesh": 0.072}, "spin_in_its_sphere_in_HSE06": {"s": -0.002, "p": 0.006, "d": 0.005}, "isotropic_a_MHz": {"HSE06": 2.88, "DD-PBE0": 3.29, "r²SCAN": 3.68, "PBEsol": 2.79, "PBEsol on the mesh": 2.37}, "axial_b_MHz": {"HSE06": -1.4, "DD-PBE0": -1.52, "r²SCAN": -1.61, "PBEsol": -1.59, "PBEsol on the mesh": -1.47}, "principal_values_in_HSE06_MHz": [4.51, 4.05, 0.08], "axis_of_b_in_HSE06": "0.00 0.71 0.71"}, {"nucleus": "²⁹Si", "count": 3, "place_Å": "-4.83 -0.62 0.62", "from_the_nearest_atom_with_the_most_spin_Å": 4.52, "neighbours": "4 Si at 2.35 to 2.36 Å", "spin_on_each_atom": {"HSE06": 0.009, "DD-PBE0": 0.011, "r²SCAN": 0.009, "PBEsol": 0.011, "PBEsol on the mesh": 0.012}, "spin_in_its_sphere_in_HSE06": {"s": 0.002, "p": 0.001, "d": 0.001}, "isotropic_a_MHz": {"HSE06": -2.95, "DD-PBE0": -3.76, "r²SCAN": -3.88, "PBEsol": -4.57, "PBEsol on the mesh": -3.99}, "axial_b_MHz": {"HSE06": -0.2, "DD-PBE0": -0.19, "r²SCAN": -0.17, "PBEsol": -0.13, "PBEsol on the mesh": -0.18}, "principal_values_in_HSE06_MHz": [-3.35, -2.82, -2.67], "axis_of_b_in_HSE06": "0.77 0.45 -0.45"}, {"nucleus": "²⁹Si", "count": 3, "place_Å": "-0.84 -2.05 -0.84", "from_the_nearest_atom_with_the_most_spin_Å": 2.81, "neighbours": "3 Si at 2.33 to 2.37 Å, 1 In at 2.60 Å and 1 Cr at 2.81 Å", "spin_on_each_atom": {"HSE06": 0.047, "DD-PBE0": 0.059, "r²SCAN": 0.057, "PBEsol": 0.069, "PBEsol on the mesh": 0.067}, "spin_in_its_sphere_in_HSE06": {"p": 0.007, "d": 0.003}, "isotropic_a_MHz": {"HSE06": -0.56, "DD-PBE0": -0.37, "r²SCAN": -0.46, "PBEsol": 0.46, "PBEsol on the mesh": -1.08}, "axial_b_MHz": {"HSE06": -1.36, "DD-PBE0": -1.54, "r²SCAN": -1.64, "PBEsol": -1.72, "PBEsol on the mesh": -1.55}, "principal_values_in_HSE06_MHz": [-3.29, 1.06, 0.54], "axis_of_b_in_HSE06": "0.70 -0.09 0.70"}, {"nucleus": "²⁹Si", "count": 3, "place_Å": "-4.84 2.12 -2.12", "from_the_nearest_atom_with_the_most_spin_Å": 4.5, "neighbours": "4 Si at 2.35 to 2.36 Å", "spin_on_each_atom": {"HSE06": 0.007, "DD-PBE0": 0.009, "r²SCAN": 0.008, "PBEsol": 0.011, "PBEsol on the mesh": 0.011}, "spin_in_its_sphere_in_HSE06": {"s": 0.001, "d": 0.001}, "isotropic_a_MHz": {"HSE06": -2.4, "DD-PBE0": -2.92, "r²SCAN": -3.03, "PBEsol": -3.35, "PBEsol on the mesh": -3.48}, "axial_b_MHz": {"HSE06": -0.18, "DD-PBE0": -0.17, "r²SCAN": -0.15, "PBEsol": -0.12, "PBEsol on the mesh": -0.15}, "principal_values_in_HSE06_MHz": [-2.76, -2.28, -2.16], "axis_of_b_in_HSE06": "0.82 -0.40 0.40"}], "agreement_between_methods": {"about": "Each is against HSE06. The overlap is 1 − Σ|s − s′|/Σ(|s| + |s′|) over all atoms, and is 1 where their spins are the same. The counts and the mean are over the shells above that have a principal value of 5 MHz or more in HSE06, and the mean is of the changes' sizes, in the principal value whose axis lies nearest to that of HSE06's largest.", "DD-PBE0": {"overlap_of_the_atoms'_spins": 0.94, "shells_with_the_same_sign_of_a": "4 of 4", "same_strongest_shell": true, "mean_change_in_the_largest_principal_value_percent": 13}, "r²SCAN": {"overlap_of_the_atoms'_spins": 0.95, "shells_with_the_same_sign_of_a": "4 of 4", "same_strongest_shell": true, "mean_change_in_the_largest_principal_value_percent": 23}, "PBEsol": {"overlap_of_the_atoms'_spins": 0.85, "shells_with_the_same_sign_of_a": "4 of 4", "same_strongest_shell": true, "mean_change_in_the_largest_principal_value_percent": 33}}, "host_crystal": {"space_group": "Fd-3m", "primitive_cell_Å": ["0.0000 2.7221 -2.7221", "-2.7221 -2.7221 0.0000", "0.0000 2.7221 2.7221"], "supercell_matrix": [[-3, -6, -3], [-3, 0, 3], [-3, 0, -3]], "nearest_image_Å": 16.3}, "run_times": ["a rough start in PBEsol or PBEsol+U, an HSE06 relaxation, and the couplings in HSE06 and then in the three other methods, and in PBEsol on a mesh, in VASP (217 atoms): 6,874 s on 32 vCPUs (Intel Xeon)."]}